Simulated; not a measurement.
{"material": "amorphous SiO₂/largely crystalline HfO₂ with an oxide layer of 75% Sr and 25% La", "family": "dipole layers between amorphous silica and largely crystalline hafnia", "design": {"dopant": "La", "codopant": "Sr", "share": 75}, "added_cations_1e14_per_cm2": {"La": 1.81, "Sr": 5.44}, "method": "Learned potentials made this structure. NEP89 quenched the two films, and PET-MAD relaxed them, and then, with every mass set to 25 u, melted the middle of the stack at 5000 K, held it at 3200 K for 4.5 ps, cooled it to 1400 K in 9 ps and then to 100 K, and relaxed it. r²SCAN at 500 eV (PAW, Γ point, dipole correction) then relaxed it for up to 12 steps, towards 0.12 eV/Å. Atoms tagged 0 stayed where the potentials put them, and those tagged 2 moved as one body. The undoped stacks' and crystalline oxides' values were calculated beforehand in the DFT code, with the same PAW files. A threshold shift is the vacuum step of a blank, which is the same stack with a layer of HfO₂, less this stack's.", "check_against_measurements": "This method missed its check: for six elements, differences between mean shifts were 0.32 V off, where 0.25 was allowed and predicting no change gives 0.44. That supports a large change's direction, and not its size. The other quantities are unchecked. Measured with Sr alone, in other stacks: the most negative of five caps of unknown dose (Kirsch et al., Applied Physics Letters, 2008), whose shifts were 0.25 to 0.6 V in size (Sivasubramani et al., VLSI Symposium 2007).", "limits": "There is no silicon channel, gate metal or fixed charge, and the layer was put at the interface by hand. The potentials have no explicit long-range electrostatics. PET-MAD's energies favour large dipoles more than r²SCAN's do, so it probably exaggerates differences between layers. The slab's free faces can set its gap. The melt's height is fixed by an assumed volume for each oxide, which the added thickness mostly repeats.", "note": "This is one small glass. Its step scatters from glass to glass by 0.6 to 1.2 V, depending on the layer, so only the mean of many is a prediction. A state's shares are as the DFT code divides it among the atoms, and another division would give other shares.", "zero_of_the_shifts": "The blank only adds HfO₂ to HfO₂, which should shift nothing, yet its vacuum step lies 0.26 ± 0.05 V from that of the stack with no layer, for an unknown cause. So the zero of these shifts is unsure by about that much, and those from the blank were mostly more negative than the measured ones.", "threshold_shift_of_all_cells_V": {"mean": -1.017, "standard_error": 0.077, "cells": 128, "mean_from_the_stack_with_no_layer": -0.752}, "r2SCAN": {"vacuum_step_hafnia_less_silica_eV": -0.524, "slab_gap_eV": 4.246, "highest_filled_state_shares": {"Si": 0.0, "O": 0.96, "Hf": 0.04, "Sr": 0.0, "La": 0.0}, "lowest_empty_state_shares": {"Si": 0.0, "O": 0.4, "Hf": 0.53, "Sr": 0.03, "La": 0.04}, "threshold_shift_V": -1.781, "largest_force_left_eV_per_angstrom": 0.108, "dopants": {"La": {"effective_coordination_number": 4.77, "oxygen_bond_angstrom": 2.422, "share_of_its_oxygens_on_Si": 0.09, "share_of_its_oxygens_on_Hf": 0.82}, "Sr": {"effective_coordination_number": 5.98, "oxygen_bond_angstrom": 2.585, "share_of_its_oxygens_on_Si": 0.52, "share_of_its_oxygens_on_Hf": 0.62}}, "Si_O_Si_bridges": 43, "oxygens_on_one_Si": 10, "O_O_bonds": 0}, "structure_from_the_learned_potentials": {"cell_angstrom": [10.5, 10.5, 29.0], "elements": "Si O Si Si Si O O Si O O Si O O O O O Si O Si O O O O Si O Si Si O O O O Si O O O Si Si Si O O O Si Si Si Si O Si O O O O O O Si O O Si O O O O O O O O O Si O O Si O O Hf Hf O O O O Hf O Hf O O O O O O O Hf O O O O Hf Hf O O O Hf Hf O O Hf Hf O O O Hf O O O O O O O Hf Hf O Hf O O O O O O O O Hf O Hf O Hf Hf O O Hf O Hf O Hf O Hf Hf O Sr O O Sr La O O O O Sr Sr Sr O Sr La O O", "tags": "00010100000110000111010101100011010000111011011010101100001101001110101121222121112211121121222212212221221122112221221111221112121121122122111111111111111111111", "positions_angstrom": [[4.517, 4.554, 6.096], [3.075, 4.313, 6.79], [4.161, 9.939, 6.114], [6.532, 7.028, 10.734], [8.043, 7.101, 6.179], [4.128, 0.742, 10.201], [4.951, 3.144, 5.44], [3.866, 0.668, 8.594], [1.1, 3.578, 8.456], [8.564, 9.489, 8.545], [5.426, 1.963, 6.457], [10.236, 8.427, 10.624], [0.372, 1.29, 13.928], [9.339, 2.092, 8.185], [1.422, 2.11, 6.349], [8.844, 5.83, 5.583], [1.598, 0.598, 6.93], [2.869, 7.48, 14.39], [3.495, 1.22, 11.668], [7.929, 7.514, 10.131], [9.036, 8.365, 6.241], [5.723, 3.842, 13.054], [6.899, 2.22, 7.022], [8.429, 6.232, 13.025], [2.257, 0.732, 8.408], [6.755, 3.047, 12.052], [8.737, 8.914, 10.075], [7.51, 6.721, 7.677], [4.508, 1.939, 7.811], [8.569, 0.456, 6.288], [5.527, 8.216, 11.169], [0.093, 8.022, 12.165], [5.689, 4.797, 7.203], [3.416, 5.286, 13.125], [2.621, 10.382, 5.894], [6.006, 6.187, 7.976], [9.541, 4.578, 6.298], [8.461, 1.982, 6.803], [3.754, 9.062, 16.268], [5.824, 6.107, 9.596], [9.216, 7.662, 12.994], [9.264, 9.726, 7.078], [4.066, 3.75, 13.305], [2.098, 6.164, 13.679], [1.624, 3.633, 6.903], [4.359, 0.338, 12.68], [1.322, 0.232, 13.267], [5.227, 0.574, 5.642], [7.334, 3.992, 10.827], [0.638, 4.596, 6.039], [3.552, 2.806, 12.063], [5.017, 7.252, 7.255], [8.267, 5.674, 14.497], [2.462, 8.808, 15.318], [9.304, 4.631, 7.932], [4.519, 5.859, 5.105], [5.155, 7.275, 5.628], [0.322, 10.137, 7.122], [7.198, 1.452, 15.303], [8.052, 9.931, 11.121], [6.736, 7.377, 5.244], [6.962, 6.381, 12.228], [4.384, 8.617, 5.207], [4.37, 9.854, 7.753], [9.909, 3.405, 10.417], [8.292, 3.012, 12.765], [8.846, 3.931, 11.483], [8.979, 3.137, 5.782], [1.348, 5.34, 14.808], [10.008, 3.449, 8.817], [1.97, 0.727, 11.857], [9.378, 5.324, 12.057], [3.646, 2.971, 22.374], [1.924, 7.4, 19.681], [8.89, 1.56, 21.889], [3.648, 1.598, 23.849], [1.899, 4.089, 22.072], [1.727, 0.894, 17.369], [0.148, 2.974, 22.37], [7.299, 5.566, 20.014], [5.27, 2.396, 19.304], [3.264, 5.683, 20.062], [5.395, 1.56, 21.888], [3.644, 6.858, 23.82], [3.375, 2.921, 20.2], [0.056, 8.069, 20.292], [6.909, 2.846, 20.293], [1.901, 9.345, 22.06], [5.311, 5.907, 19.848], [5.775, 6.317, 15.823], [7.147, 4.419, 23.893], [8.167, 6.552, 17.709], [3.643, 4.416, 23.895], [0.15, 8.228, 22.341], [5.395, 5.567, 23.458], [8.895, 4.086, 22.078], [6.102, 1.968, 17.541], [3.653, 9.654, 23.879], [8.9, 0.304, 23.466], [0.408, 9.89, 17.465], [5.395, 4.086, 22.082], [0.149, 4.419, 23.887], [7.15, 8.225, 22.345], [7.546, 0.386, 17.017], [0.146, 6.858, 23.812], [5.392, 6.814, 21.866], [1.965, 3.333, 18.052], [8.792, 6.857, 19.66], [5.404, 9.343, 22.063], [1.899, 6.818, 21.862], [3.911, 3.203, 14.803], [6.334, 1.62, 11.595], [7.144, 1.6, 23.85], [0.151, 9.656, 23.879], [0.149, 1.6, 23.84], [9.027, 9.991, 19.949], [3.651, 8.226, 22.342], [7.144, 6.859, 23.821], [6.087, 10.111, 11.754], [3.695, 8.303, 20.225], [8.168, 0.891, 18.92], [5.15, 7.233, 18.366], [8.891, 6.815, 21.863], [7.153, 9.655, 23.884], [6.427, 9.564, 13.522], [5.158, 4.31, 18.6], [0.38, 0.211, 19.493], [1.898, 5.567, 23.451], [7.564, 8.44, 20.228], [7.144, 2.972, 22.376], [0.458, 2.865, 20.186], [6.714, 7.654, 16.971], [8.896, 5.566, 23.453], [2.112, 8.869, 18.35], [9.299, 8.888, 18.293], [5.402, 0.304, 23.467], [1.903, 1.562, 21.887], [1.687, 4.472, 19.619], [8.899, 9.344, 22.061], [1.902, 0.304, 23.465], [3.926, 0.637, 19.094], [1.981, 1.52, 19.296], [4.15, 9.234, 18.436], [9.052, 3.766, 16.841], [4.784, 0.717, 15.089], [1.694, 6.111, 18.144], [7.686, 9.033, 15.913], [5.3, 7.407, 13.748], [7.152, 3.809, 15.714], [0.985, 8.569, 15.932], [10.266, 5.377, 19.645], [2.438, 10.157, 14.362], [9.576, 0.529, 16.489], [8.718, 10.361, 14.023], [0.616, 2.557, 15.941], [3.611, 5.173, 16.788], [1.232, 6.879, 12.463], [10.186, 6.258, 16.362], [8.799, 3.416, 19.212], [0.467, 9.391, 12.926], [6.012, 9.608, 17.694]]}, "structure_after_r2SCAN": {"cell_angstrom": [10.5, 10.5, 29.0], "elements": "Si O Si Si Si O O Si O O Si O O O O O Si O Si O O O O Si O Si Si O O O O Si O O O Si Si Si O O O Si Si Si Si O Si O O O O O O Si O O Si O O O O O O O O O Si O O Si O O Hf Hf O O O O Hf O Hf O O O O O O O Hf O O O O Hf Hf O O O Hf Hf O O Hf Hf O O O Hf O O O O O O O Hf Hf O Hf O O O O O O O O Hf O Hf O Hf Hf O O Hf O Hf O Hf O Hf Hf O Sr O O Sr La O O O O Sr Sr Sr O Sr La O O", "tags": "00010100000110000111010101100011010000111011011010101100001101001110101121222121112211121121222212212221221122112221221111221112121121122122111111111111111111111", "positions_angstrom": [[4.517, 4.554, 6.096], [3.075, 4.313, 6.79], [4.161, 9.939, 6.114], [6.388, 7.142, 10.688], [8.043, 7.101, 6.179], [4.091, 0.745, 10.196], [4.951, 3.144, 5.44], [3.866, 0.668, 8.594], [1.1, 3.578, 8.456], [8.564, 9.489, 8.545], [5.426, 1.963, 6.457], [10.134, 8.467, 10.563], [0.239, 1.453, 13.707], [9.339, 2.092, 8.185], [1.422, 2.11, 6.349], [8.844, 5.83, 5.583], [1.598, 0.598, 6.93], [2.658, 7.563, 14.323], [3.392, 1.332, 11.613], [7.801, 7.597, 10.11], [9.036, 8.365, 6.241], [5.569, 3.977, 12.782], [6.899, 2.22, 7.022], [8.266, 6.333, 12.938], [2.257, 0.732, 8.408], [6.64, 3.17, 11.84], [8.643, 8.972, 10.076], [7.51, 6.721, 7.677], [4.508, 1.939, 7.811], [8.569, 0.456, 6.288], [5.377, 8.352, 11.028], [-0.048, 8.108, 12.112], [5.689, 4.797, 7.203], [3.268, 5.426, 12.973], [2.621, 10.382, 5.894], [6.006, 6.187, 7.976], [9.541, 4.578, 6.298], [8.461, 1.982, 6.803], [3.507, 9.19, 16.143], [5.736, 6.152, 9.573], [9.07, 7.756, 12.93], [9.264, 9.726, 7.078], [3.937, 3.896, 13.114], [1.939, 6.247, 13.574], [1.624, 3.633, 6.903], [4.304, 0.584, 12.676], [1.172, 0.34, 13.115], [5.227, 0.574, 5.642], [7.29, 4.101, 10.636], [0.638, 4.596, 6.039], [3.35, 2.94, 11.906], [5.017, 7.252, 7.255], [8.121, 5.753, 14.396], [2.228, 8.929, 15.187], [9.304, 4.631, 7.932], [4.519, 5.859, 5.105], [5.155, 7.275, 5.628], [0.322, 10.137, 7.122], [6.945, 1.609, 15.12], [7.948, 10.033, 11.062], [6.736, 7.377, 5.244], [6.786, 6.5, 12.18], [4.384, 8.617, 5.207], [4.37, 9.854, 7.753], [9.884, 3.456, 10.413], [8.138, 3.126, 12.63], [8.754, 4.038, 11.385], [8.979, 3.137, 5.782], [1.187, 5.393, 14.68], [10.008, 3.449, 8.817], [1.893, 0.751, 11.712], [9.228, 5.452, 11.948], [3.332, 3.209, 22.161], [1.606, 7.614, 19.48], [8.575, 1.798, 21.676], [3.334, 1.836, 23.636], [1.585, 4.326, 21.859], [1.461, 1.1, 17.13], [-0.167, 3.212, 22.157], [7.012, 5.777, 19.816], [4.968, 2.6, 19.095], [2.977, 5.898, 19.882], [5.081, 1.798, 21.675], [3.33, 7.096, 23.606], [3.069, 3.142, 19.984], [-0.264, 8.342, 20.061], [6.59, 3.071, 20.085], [1.587, 9.583, 21.847], [5.014, 6.097, 19.672], [5.557, 6.507, 15.663], [6.833, 4.657, 23.68], [7.939, 6.778, 17.527], [3.329, 4.654, 23.682], [-0.164, 8.466, 22.128], [5.081, 5.804, 23.245], [8.581, 4.324, 21.865], [5.81, 2.178, 17.329], [3.338, 9.892, 23.666], [8.586, 0.542, 23.253], [0.143, 10.099, 17.269], [5.08, 4.324, 21.869], [-0.165, 4.657, 23.674], [6.835, 8.463, 22.132], [7.318, 0.561, 16.839], [-0.168, 7.096, 23.599], [5.078, 7.051, 21.653], [1.677, 3.549, 17.826], [8.495, 7.08, 19.483], [5.09, 9.581, 21.85], [1.585, 7.056, 21.649], [3.839, 3.39, 14.629], [6.239, 1.754, 11.343], [6.83, 1.838, 23.637], [-0.163, 9.894, 23.666], [-0.165, 1.838, 23.626], [8.74, 10.244, 19.75], [3.337, 8.464, 22.129], [6.83, 7.097, 23.608], [5.951, 10.26, 11.613], [3.376, 8.517, 20.033], [7.922, 1.169, 18.711], [4.902, 7.45, 18.216], [8.577, 7.053, 21.65], [6.839, 9.893, 23.671], [6.298, 9.664, 13.34], [4.857, 4.512, 18.402], [0.097, 0.456, 19.264], [1.584, 5.804, 23.238], [7.272, 8.676, 20.009], [6.83, 3.21, 22.162], [0.165, 3.103, 19.967], [6.458, 7.86, 16.82], [8.582, 5.804, 23.24], [1.825, 9.088, 18.169], [8.95, 9.216, 18.057], [5.088, 0.542, 23.254], [1.588, 1.8, 21.674], [1.416, 4.688, 19.4], [8.585, 9.581, 21.848], [1.588, 0.542, 23.251], [3.632, 0.852, 18.87], [1.694, 1.739, 19.059], [3.881, 9.424, 18.27], [8.772, 3.921, 16.688], [4.508, 0.937, 15.12], [1.454, 6.333, 17.929], [7.409, 9.211, 15.73], [5.082, 7.623, 13.629], [6.856, 3.948, 15.559], [0.731, 8.734, 15.756], [10.017, 5.655, 19.435], [2.277, 10.252, 14.204], [9.336, 0.715, 16.227], [8.54, 10.51, 13.892], [0.316, 2.754, 15.715], [3.348, 5.364, 16.585], [1.087, 6.968, 12.366], [9.937, 6.348, 16.219], [8.502, 3.654, 19.037], [0.29, 9.506, 12.821], [5.727, 9.843, 17.489]]}, "run_times": ["melt and quench of 2 cells with the learned potential PET-MAD, 64 runs (161 atoms): 2,054 to 5,359 s each on 4 vCPUs (AMD EPYC, Intel Xeon).", "r²SCAN relaxation, 128 runs (161 atoms): 134 to 1,491 s each on 16 vCPUs (AMD EPYC, Intel Xeon).", "HSE06 single point, 4 runs (161 atoms): 350 to 534 s each on 16 vCPUs (AMD EPYC)."]}